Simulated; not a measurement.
{"series": "Ions by the loss of O from MoOClX, in the gas", "what_changes": "the ligand X", "about": "These values are gathered from the members' own records, and the series may have further members that aren't given here. A pair of members is compared in the methods that have both. The methods disagree on it if two put it in opposite orders, each by more than any stated margin, and it's otherwise too close to tell if one is within that margin. Signs are counted likewise. A percentage is null where the mean size is within the margin. Agreement between methods doesn't show that they're right.", "quantities": [{"quantity": "the threshold at 0 K of dissociative attachment, with the electron on what is lost, in eV", "methods_and_checks": ["A threshold is the least energy that an electron has to bring for the parts at rest, with no barrier or resonance calculated, and a negative one means that the step gives out energy. Single points in PySCF, in a triple-zeta basis with diffuse functions (quadruple zeta for CCSD(T)), on ωB97X-D3(BJ) structures, with a shared spin–orbit shift and, unless the value is vertical, zero-point energy. A member may never have been made. Each ion has the lowest form that any start reached. Other isomers weren't searched for, and may lie lower. Thresholds of attachment aren't checked against measurements."], "members": [{"member": "e⁻ + Mo(O)HCl → MoHCl + O⁻ (X = H)", "note": "ωB97M-V is 0.37 eV from CCSD(T) for this value, so the main value is unsure.", "ωB97M-V": 5.05, "PBE0-D3(BJ)": 5.04, "r²SCAN-D4": 5.23, "B2GP-PLYP-D3(BJ)": 5.5, "CCSD(T)": 5.42}, {"member": "e⁻ + Mo(O)MeCl → MoMeCl + O⁻ (X = Me)", "ωB97M-V": 5.08, "PBE0-D3(BJ)": 5.06, "r²SCAN-D4": 5.24, "B2GP-PLYP-D3(BJ)": 5.5, "CCSD(T)": 5.42}, {"member": "e⁻ + Mo(O)EtCl → MoEtCl + O⁻ (X = Et)", "note": "Mo(O)EtCl has 1 further Mo–C contact at a bonding distance (2.31 Å) and 1 further Mo–H contact at a bonding distance (1.81 Å). MoEtCl has 1 further Mo–H contact at a bonding distance (2.01 Å). The methods disagree on the spin of Mo(O)EtCl: the triplet is lower in PBE0-D3(BJ) and r²SCAN-D4, by up to 0.09 eV. The relaxed Mo(O)EtCl is taken as the singlet in every method. CCSD(T) is unsure, since its triples move it by 0.73 eV for this value.", "ωB97M-V": 4.78, "PBE0-D3(BJ)": 4.63, "r²SCAN-D4": 4.83, "B2GP-PLYP-D3(BJ)": 5.23, "CCSD(T)": 5.11}, {"member": "e⁻ + MoOFCl → MoFCl + O⁻ (X = F)", "ωB97M-V": 5.12, "PBE0-D3(BJ)": 5.15, "r²SCAN-D4": 5.35, "B2GP-PLYP-D3(BJ)": 5.56, "CCSD(T)": 5.46}, {"member": "e⁻ + MoOClBr → MoClBr + O⁻ (X = Br)", "note": "ωB97M-V is 0.35 eV from CCSD(T) for this value, so the main value is unsure.", "ωB97M-V": 5.04, "PBE0-D3(BJ)": 5.06, "r²SCAN-D4": 5.27, "B2GP-PLYP-D3(BJ)": 5.52, "CCSD(T)": 5.39}, {"member": "e⁻ + MoOClI → MoClI + O⁻ (X = I)", "note": "ωB97M-V is 0.36 eV from CCSD(T) for this value, so the main value is unsure.", "ωB97M-V": 5.01, "PBE0-D3(BJ)": 5.03, "r²SCAN-D4": 5.24, "B2GP-PLYP-D3(BJ)": 5.5, "CCSD(T)": 5.37}, {"member": "e⁻ + MoOCl(NH2) → MoCl(NH2) + O⁻ (X = NH2, amido)", "note": "The singlet of MoOCl(NH2) lies too close to its triplet to be sure of its spin.", "ωB97M-V": 4.95, "PBE0-D3(BJ)": 4.93, "r²SCAN-D4": 5.13, "B2GP-PLYP-D3(BJ)": 5.35, "CCSD(T)": 5.21}, {"member": "e⁻ + MoOCl(NMe2) → MoCl(NMe2) + O⁻ (X = NMe2, dimethylamido)", "note": "The singlet of MoOCl(NMe2) lies too close to its triplet to be sure of its spin.", "ωB97M-V": 4.97, "PBE0-D3(BJ)": 4.94, "r²SCAN-D4": 5.15, "B2GP-PLYP-D3(BJ)": 5.37, "CCSD(T)": 5.21}, {"member": "e⁻ + MoOCl(NEtMe) → MoCl(NEtMe) + O⁻ (X = NEtMe, ethylmethylamido)", "note": "The singlet of MoOCl(NEtMe) lies too close to its triplet to be sure of its spin.", "ωB97M-V": 4.99, "PBE0-D3(BJ)": 4.96, "r²SCAN-D4": 5.17, "B2GP-PLYP-D3(BJ)": 5.39, "CCSD(T)": 5.24}, {"member": "e⁻ + MoOCl(NEt2) → MoCl(NEt2) + O⁻ (X = NEt2, diethylamido)", "note": "The singlet of MoOCl(NEt2) lies too close to its triplet to be sure of its spin.", "ωB97M-V": 4.97, "PBE0-D3(BJ)": 4.95, "r²SCAN-D4": 5.15, "B2GP-PLYP-D3(BJ)": 5.37}, {"member": "e⁻ + MoOCl(OH) → MoCl(OH) + O⁻ (X = OH, hydroxo)", "ωB97M-V": 5.12, "PBE0-D3(BJ)": 5.12, "r²SCAN-D4": 5.32, "B2GP-PLYP-D3(BJ)": 5.54, "CCSD(T)": 5.42}, {"member": "e⁻ + MoOCl(OMe) → MoCl(OMe) + O⁻ (X = OMe, methoxo)", "ωB97M-V": 5.14, "PBE0-D3(BJ)": 5.14, "r²SCAN-D4": 5.33, "B2GP-PLYP-D3(BJ)": 5.57, "CCSD(T)": 5.44}, {"member": "e⁻ + MoOCl(OEt) → MoCl(OEt) + O⁻ (X = OEt, ethoxo)", "ωB97M-V": 5.15, "PBE0-D3(BJ)": 5.15, "r²SCAN-D4": 5.35, "B2GP-PLYP-D3(BJ)": 5.58, "CCSD(T)": 5.46}, {"member": "e⁻ + MoOCl(OiPr) → MoCl(OiPr) + O⁻ (X = OiPr, isopropoxo)", "ωB97M-V": 5.16, "PBE0-D3(BJ)": 5.16, "r²SCAN-D4": 5.36, "B2GP-PLYP-D3(BJ)": 5.59, "CCSD(T)": 5.48}, {"member": "e⁻ + MoOCl(OtBu) → MoCl(OtBu) + O⁻ (X = OtBu, tert-butoxo)", "ωB97M-V": 5.16, "PBE0-D3(BJ)": 5.16, "r²SCAN-D4": 5.36, "B2GP-PLYP-D3(BJ)": 5.59}], "agreement": {"margin": 0.05, "all methods": {"on_each_member's_sign": {"agree": 15, "disagree": 0}, "on_each_pair's_order": {"agree": 62, "disagree": 0, "too_close_to_tell": 43}}, "PBE0-D3(BJ) against ωB97M-V": {"on_each_member's_sign": {"agree": 15, "disagree": 0}, "on_each_pair's_order": {"agree": 72, "disagree": 0, "too_close_to_tell": 33}, "mean_difference": -0.014, "mean_absolute_difference_as_percent_of_the_mean_size": 0.5, "mean_absolute_difference_in_changes_between_members_as_percent_of_their_mean_size": 32.5}, "r²SCAN-D4 against ωB97M-V": {"on_each_member's_sign": {"agree": 15, "disagree": 0}, "on_each_pair's_order": {"agree": 71, "disagree": 0, "too_close_to_tell": 34}, "mean_difference": 0.186, "mean_absolute_difference_as_percent_of_the_mean_size": 3.7, "mean_absolute_difference_in_changes_between_members_as_percent_of_their_mean_size": 34.6}, "B2GP-PLYP-D3(BJ) against ωB97M-V": {"on_each_member's_sign": {"agree": 15, "disagree": 0}, "on_each_pair's_order": {"agree": 67, "disagree": 0, "too_close_to_tell": 38}, "mean_difference": 0.431, "mean_absolute_difference_as_percent_of_the_mean_size": 8.5, "mean_absolute_difference_in_changes_between_members_as_percent_of_their_mean_size": 26.7}, "CCSD(T) against ωB97M-V": {"on_each_member's_sign": {"agree": 13, "disagree": 0}, "on_each_pair's_order": {"agree": 45, "disagree": 0, "too_close_to_tell": 33}, "mean_difference": 0.313, "mean_absolute_difference_as_percent_of_the_mean_size": 6.2, "mean_absolute_difference_in_changes_between_members_as_percent_of_their_mean_size": 41.4}}}, {"quantity": "the threshold at 0 K of dissociative ionisation, in eV", "methods_and_checks": ["A threshold is the least energy that an electron has to bring for the parts at rest, with no barrier or resonance calculated, and a negative one means that the step gives out energy. Single points in PySCF, in a triple-zeta basis with diffuse functions (quadruple zeta for CCSD(T)), on ωB97X-D3(BJ) structures, with a shared spin–orbit shift and, unless the value is vertical, zero-point energy. A member may never have been made. Each ion has the lowest form that any start reached. Other isomers weren't searched for, and may lie lower. The check that follows covers only the members that are marked as within it. On 16 measured thresholds of dissociative ionisation (of halomethanes, three hydrides and three carbonyls), ωB97M-V is off by a mean of 0.25 eV (2.1%), which passes the limit of 3% that was set beforehand, as do its trends."], "members": [{"member": "e⁻ + Mo(O)HCl → MoHCl⁺ (rearranged) + O + 2 e⁻ (X = H)", "note": "MoHCl⁺ has 1 stretched or broken Mo–H bond (3.12 Å) and 1 new Cl–H contact at a bonding distance (1.29 Å). So this value isn't comparable with an intact ion's. CCSD(T) is unsure, since its triples move it by 0.95 eV for this value.", "ωB97M-V": 14.57, "PBE0-D3(BJ)": 14.51, "r²SCAN-D4": 15.06, "B2GP-PLYP-D3(BJ)": 14.96, "CCSD(T)": 14.9}, {"member": "e⁻ + Mo(O)MeCl → MoMeCl⁺ + O + 2 e⁻ (X = Me)", "note": "ωB97M-V is 0.39 eV from CCSD(T) for this value, so the main value is unsure. CCSD(T) is unsure, since its triples move it by 0.62 eV for this value.", "ωB97M-V": 14.52, "PBE0-D3(BJ)": 14.45, "r²SCAN-D4": 14.81, "B2GP-PLYP-D3(BJ)": 14.89, "CCSD(T)": 14.91}, {"member": "e⁻ + Mo(O)EtCl → MoEtCl⁺ + O + 2 e⁻ (X = Et)", "note": "Mo(O)EtCl has 1 further Mo–C contact at a bonding distance (2.31 Å) and 1 further Mo–H contact at a bonding distance (1.81 Å). The methods disagree on the spin of Mo(O)EtCl: the triplet is lower in PBE0-D3(BJ) and r²SCAN-D4, by up to 0.09 eV. The relaxed Mo(O)EtCl is taken as the singlet in every method. ωB97M-V is 0.37 eV from CCSD(T) for this value, so the main value is unsure. Its own record has more doubts.", "ωB97M-V": 13.87, "PBE0-D3(BJ)": 13.63, "r²SCAN-D4": 13.92, "B2GP-PLYP-D3(BJ)": 14.23, "CCSD(T)": 14.24}, {"member": "e⁻ + MoOFCl → MoFCl⁺ + O + 2 e⁻ (X = F)", "ωB97M-V": 15.34, "PBE0-D3(BJ)": 15.25, "r²SCAN-D4": 15.48, "B2GP-PLYP-D3(BJ)": 15.61, "CCSD(T)": 15.56}, {"member": "e⁻ + MoOClBr → MoClBr⁺ + O + 2 e⁻ (X = Br)", "ωB97M-V": 15.12, "PBE0-D3(BJ)": 14.95, "r²SCAN-D4": 15.17, "B2GP-PLYP-D3(BJ)": 15.32, "CCSD(T)": 15.3}, {"member": "e⁻ + MoOClI → MoClI⁺ + O + 2 e⁻ (X = I)", "ωB97M-V": 14.97, "PBE0-D3(BJ)": 14.76, "r²SCAN-D4": 14.97, "B2GP-PLYP-D3(BJ)": 15.11, "CCSD(T)": 15.08}, {"member": "e⁻ + MoOCl(NH2) → MoCl(NH2)⁺ + O + 2 e⁻ (X = NH2, amido)", "note": "The singlet of MoOCl(NH2) lies too close to its triplet to be sure of its spin.", "ωB97M-V": 14.09, "PBE0-D3(BJ)": 13.95, "r²SCAN-D4": 14.21, "B2GP-PLYP-D3(BJ)": 14.36, "CCSD(T)": 14.3}, {"member": "e⁻ + MoOCl(NMe2) → MoCl(NMe2)⁺ + O + 2 e⁻ (X = NMe2, dimethylamido)", "note": "The singlet of MoOCl(NMe2) lies too close to its triplet to be sure of its spin.", "ωB97M-V": 13.34, "PBE0-D3(BJ)": 13.17, "r²SCAN-D4": 13.43, "B2GP-PLYP-D3(BJ)": 13.61, "CCSD(T)": 13.51}, {"member": "e⁻ + MoOCl(NEtMe) → MoCl(NEtMe)⁺ (rearranged) + O + 2 e⁻ (X = NEtMe, ethylmethylamido)", "note": "MoCl(NEtMe)⁺ has 1 new Mo–C contact at a bonding distance (2.59 Å). So this value isn't comparable with an intact ion's. The singlet of MoOCl(NEtMe) lies too close to its triplet to be sure of its spin.", "ωB97M-V": 13.14, "PBE0-D3(BJ)": 12.97, "r²SCAN-D4": 13.24, "B2GP-PLYP-D3(BJ)": 13.47, "CCSD(T)": 13.33}, {"member": "e⁻ + MoOCl(NEt2) → MoCl(NEt2)⁺ (rearranged) + O + 2 e⁻ (X = NEt2, diethylamido)", "note": "MoCl(NEt2)⁺ has 1 new Mo–C contact at a bonding distance (2.58 Å). So this value isn't comparable with an intact ion's. The singlet of MoOCl(NEt2) lies too close to its triplet to be sure of its spin.", "ωB97M-V": 13.05, "PBE0-D3(BJ)": 12.87, "r²SCAN-D4": 13.14, "B2GP-PLYP-D3(BJ)": 13.37}, {"member": "e⁻ + MoOCl(OH) → MoCl(OH)⁺ + O + 2 e⁻ (X = OH, hydroxo)", "ωB97M-V": 14.49, "PBE0-D3(BJ)": 14.37, "r²SCAN-D4": 14.61, "B2GP-PLYP-D3(BJ)": 14.71, "CCSD(T)": 14.67}, {"member": "e⁻ + MoOCl(OMe) → MoCl(OMe)⁺ + O + 2 e⁻ (X = OMe, methoxo)", "ωB97M-V": 14.06, "PBE0-D3(BJ)": 13.92, "r²SCAN-D4": 14.14, "B2GP-PLYP-D3(BJ)": 14.22, "CCSD(T)": 14.19}, {"member": "e⁻ + MoOCl(OEt) → MoCl(OEt)⁺ + O + 2 e⁻ (X = OEt, ethoxo)", "ωB97M-V": 13.96, "PBE0-D3(BJ)": 13.81, "r²SCAN-D4": 14.03, "B2GP-PLYP-D3(BJ)": 14.12, "CCSD(T)": 14.1}, {"member": "e⁻ + MoOCl(OiPr) → MoCl(OiPr)⁺ + O + 2 e⁻ (X = OiPr, isopropoxo)", "ωB97M-V": 13.88, "PBE0-D3(BJ)": 13.72, "r²SCAN-D4": 13.94, "B2GP-PLYP-D3(BJ)": 14.03, "CCSD(T)": 14.01}, {"member": "e⁻ + MoOCl(OtBu) → MoCl(OtBu)⁺ + O + 2 e⁻ (X = OtBu, tert-butoxo)", "ωB97M-V": 13.79, "PBE0-D3(BJ)": 13.63, "r²SCAN-D4": 13.85, "B2GP-PLYP-D3(BJ)": 13.93}], "agreement": {"margin": 0.05, "all methods": {"on_each_member's_sign": {"agree": 15, "disagree": 0}, "on_each_pair's_order": {"agree": 97, "disagree": 3, "too_close_to_tell": 5}}, "PBE0-D3(BJ) against ωB97M-V": {"on_each_member's_sign": {"agree": 15, "disagree": 0}, "on_each_pair's_order": {"agree": 100, "disagree": 0, "too_close_to_tell": 5}, "mean_difference": -0.149, "mean_absolute_difference_as_percent_of_the_mean_size": 1.1, "mean_absolute_difference_in_changes_between_members_as_percent_of_their_mean_size": 6.9}, "r²SCAN-D4 against ωB97M-V": {"on_each_member's_sign": {"agree": 15, "disagree": 0}, "on_each_pair's_order": {"agree": 100, "disagree": 1, "too_close_to_tell": 4}, "mean_difference": 0.121, "mean_absolute_difference_as_percent_of_the_mean_size": 0.9, "mean_absolute_difference_in_changes_between_members_as_percent_of_their_mean_size": 13.7}, "B2GP-PLYP-D3(BJ) against ωB97M-V": {"on_each_member's_sign": {"agree": 15, "disagree": 0}, "on_each_pair's_order": {"agree": 99, "disagree": 1, "too_close_to_tell": 5}, "mean_difference": 0.25, "mean_absolute_difference_as_percent_of_the_mean_size": 1.8, "mean_absolute_difference_in_changes_between_members_as_percent_of_their_mean_size": 13.0}, "CCSD(T) against ωB97M-V": {"on_each_member's_sign": {"agree": 13, "disagree": 0}, "on_each_pair's_order": {"agree": 72, "disagree": 1, "too_close_to_tell": 5}, "mean_difference": 0.212, "mean_absolute_difference_as_percent_of_the_mean_size": 1.5, "mean_absolute_difference_in_changes_between_members_as_percent_of_their_mean_size": 13.3}}}, {"quantity": "the threshold at 0 K of dissociative attachment, with the electron on what remains, in eV", "methods_and_checks": ["A threshold is the least energy that an electron has to bring for the parts at rest, with no barrier or resonance calculated, and a negative one means that the step gives out energy. Single points in PySCF, in a triple-zeta basis with diffuse functions (quadruple zeta for CCSD(T)), on ωB97X-D3(BJ) structures, with a shared spin–orbit shift and, unless the value is vertical, zero-point energy. A member may never have been made. Each ion has the lowest form that any start reached. Other isomers weren't searched for, and may lie lower. Thresholds of attachment aren't checked against measurements."], "members": [{"member": "e⁻ + Mo(O)HCl → MoHCl⁻ + O (X = H)", "note": "CCSD(T) is unsure, since its triples move it by 0.76 eV for this value.", "ωB97M-V": 4.77, "PBE0-D3(BJ)": 4.63, "r²SCAN-D4": 4.97, "B2GP-PLYP-D3(BJ)": 5.14, "CCSD(T)": 4.95}, {"member": "e⁻ + Mo(O)MeCl → MoMeCl⁻ + O (X = Me)", "note": "CCSD(T) is unsure, since its triples move it by 0.76 eV for this value.", "ωB97M-V": 5.07, "PBE0-D3(BJ)": 4.95, "r²SCAN-D4": 5.31, "B2GP-PLYP-D3(BJ)": 5.4, "CCSD(T)": 5.21}, {"member": "e⁻ + Mo(O)EtCl → MoEtCl⁻ (rearranged) + O (X = Et)", "note": "Mo(O)EtCl has 1 further Mo–C contact at a bonding distance (2.31 Å) and 1 further Mo–H contact at a bonding distance (1.81 Å). MoEtCl⁻ has 1 stretched or broken Mo–H bond (3.39 Å). So this value isn't comparable with an intact ion's. The methods disagree on the spin of Mo(O)EtCl: the triplet is lower in PBE0-D3(BJ) and r²SCAN-D4, by up to 0.09 eV. The relaxed Mo(O)EtCl is taken as the singlet in every method. CCSD(T) is unsure, since its triples move it by 0.99 eV for this value.", "ωB97M-V": 5.19, "PBE0-D3(BJ)": 4.94, "r²SCAN-D4": 5.31, "B2GP-PLYP-D3(BJ)": 5.57, "CCSD(T)": 5.36}, {"member": "e⁻ + MoOFCl → MoFCl⁻ + O (X = F)", "note": "CCSD(T) is unsure, since its triples move it by 0.79 eV for this value.", "ωB97M-V": 4.75, "PBE0-D3(BJ)": 4.6, "r²SCAN-D4": 4.97, "B2GP-PLYP-D3(BJ)": 5.04, "CCSD(T)": 4.88}, {"member": "e⁻ + MoOClBr → MoClBr⁻ + O (X = Br)", "note": "CCSD(T) is unsure, since its triples move it by 0.84 eV for this value.", "ωB97M-V": 4.04, "PBE0-D3(BJ)": 3.94, "r²SCAN-D4": 4.33, "B2GP-PLYP-D3(BJ)": 4.43, "CCSD(T)": 4.22}, {"member": "e⁻ + MoOClI → MoClI⁻ + O (X = I)", "note": "CCSD(T) is unsure, since its triples move it by 0.86 eV for this value.", "ωB97M-V": 3.84, "PBE0-D3(BJ)": 3.77, "r²SCAN-D4": 4.16, "B2GP-PLYP-D3(BJ)": 4.29, "CCSD(T)": 4.07}, {"member": "e⁻ + MoOCl(NH2) → MoCl(NH2)⁻ + O (X = NH2, amido)", "note": "CCSD(T) is unsure, since its triples move it by 0.79 eV for this value. The singlet of MoOCl(NH2) lies too close to its triplet to be sure of its spin. Its own record has more doubts.", "ωB97M-V": 5.29, "PBE0-D3(BJ)": 5.16, "r²SCAN-D4": 5.52, "B2GP-PLYP-D3(BJ)": 5.6, "CCSD(T)": 5.4}, {"member": "e⁻ + MoOCl(NMe2) → MoCl(NMe2)⁻ + O (X = NMe2, dimethylamido)", "note": "CCSD(T) is unsure, since its triples move it by 0.83 eV for this value. The singlet of MoOCl(NMe2) lies too close to its triplet to be sure of its spin. Its own record has more doubts.", "ωB97M-V": 5.37, "PBE0-D3(BJ)": 5.24, "r²SCAN-D4": 5.62, "B2GP-PLYP-D3(BJ)": 5.75, "CCSD(T)": 5.54}, {"member": "e⁻ + MoOCl(NEtMe) → MoCl(NEtMe)⁻ + O (X = NEtMe, ethylmethylamido)", "note": "CCSD(T) is unsure, since its triples move it by 0.83 eV for this value. The singlet of MoOCl(NEtMe) lies too close to its triplet to be sure of its spin. Its own record has more doubts.", "ωB97M-V": 5.39, "PBE0-D3(BJ)": 5.26, "r²SCAN-D4": 5.65, "B2GP-PLYP-D3(BJ)": 5.77, "CCSD(T)": 5.56}, {"member": "e⁻ + MoOCl(NEt2) → MoCl(NEt2)⁻ + O (X = NEt2, diethylamido)", "note": "The singlet of MoOCl(NEt2) lies too close to its triplet to be sure of its spin. The quartet of MoCl(NEt2)⁻ lies too close to its sextet to be sure of its spin.", "ωB97M-V": 5.38, "PBE0-D3(BJ)": 5.25, "r²SCAN-D4": 5.62, "B2GP-PLYP-D3(BJ)": 5.75}, {"member": "e⁻ + MoOCl(OH) → MoCl(OH)⁻ + O (X = OH, hydroxo)", "note": "CCSD(T) is unsure, since its triples move it by 0.78 eV for this value.", "ωB97M-V": 5.15, "PBE0-D3(BJ)": 5.0, "r²SCAN-D4": 5.36, "B2GP-PLYP-D3(BJ)": 5.45, "CCSD(T)": 5.26}, {"member": "e⁻ + MoOCl(OMe) → MoCl(OMe)⁻ + O (X = OMe, methoxo)", "note": "CCSD(T) is unsure, since its triples move it by 0.81 eV for this value.", "ωB97M-V": 5.2, "PBE0-D3(BJ)": 5.05, "r²SCAN-D4": 5.42, "B2GP-PLYP-D3(BJ)": 5.55, "CCSD(T)": 5.35}, {"member": "e⁻ + MoOCl(OEt) → MoCl(OEt)⁻ + O (X = OEt, ethoxo)", "note": "CCSD(T) is unsure, since its triples move it by 0.82 eV for this value.", "ωB97M-V": 5.21, "PBE0-D3(BJ)": 5.06, "r²SCAN-D4": 5.43, "B2GP-PLYP-D3(BJ)": 5.55, "CCSD(T)": 5.36}, {"member": "e⁻ + MoOCl(OiPr) → MoCl(OiPr)⁻ + O (X = OiPr, isopropoxo)", "note": "CCSD(T) is unsure, since its triples move it by 0.81 eV for this value.", "ωB97M-V": 5.21, "PBE0-D3(BJ)": 5.06, "r²SCAN-D4": 5.43, "B2GP-PLYP-D3(BJ)": 5.56, "CCSD(T)": 5.36}, {"member": "e⁻ + MoOCl(OtBu) → MoCl(OtBu)⁻ + O (X = OtBu, tert-butoxo)", "ωB97M-V": 5.2, "PBE0-D3(BJ)": 5.06, "r²SCAN-D4": 5.42, "B2GP-PLYP-D3(BJ)": 5.56}], "agreement": {"margin": 0.05, "all methods": {"on_each_member's_sign": {"agree": 15, "disagree": 0}, "on_each_pair's_order": {"agree": 81, "disagree": 1, "too_close_to_tell": 23}}, "PBE0-D3(BJ) against ωB97M-V": {"on_each_member's_sign": {"agree": 15, "disagree": 0}, "on_each_pair's_order": {"agree": 86, "disagree": 0, "too_close_to_tell": 19}, "mean_difference": -0.139, "mean_absolute_difference_as_percent_of_the_mean_size": 2.8, "mean_absolute_difference_in_changes_between_members_as_percent_of_their_mean_size": 7.7}, "r²SCAN-D4 against ωB97M-V": {"on_each_member's_sign": {"agree": 15, "disagree": 0}, "on_each_pair's_order": {"agree": 86, "disagree": 0, "too_close_to_tell": 19}, "mean_difference": 0.231, "mean_absolute_difference_as_percent_of_the_mean_size": 4.6, "mean_absolute_difference_in_changes_between_members_as_percent_of_their_mean_size": 9.8}, "B2GP-PLYP-D3(BJ) against ωB97M-V": {"on_each_member's_sign": {"agree": 15, "disagree": 0}, "on_each_pair's_order": {"agree": 82, "disagree": 0, "too_close_to_tell": 23}, "mean_difference": 0.357, "mean_absolute_difference_as_percent_of_the_mean_size": 7.1, "mean_absolute_difference_in_changes_between_members_as_percent_of_their_mean_size": 9.7}, "CCSD(T) against ωB97M-V": {"on_each_member's_sign": {"agree": 13, "disagree": 0}, "on_each_pair's_order": {"agree": 63, "disagree": 0, "too_close_to_tell": 15}, "mean_difference": 0.157, "mean_absolute_difference_as_percent_of_the_mean_size": 3.2, "mean_absolute_difference_in_changes_between_members_as_percent_of_their_mean_size": 7.2}}}]}